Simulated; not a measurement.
{"formula": "CaMgZnF6", "space_group": "P-31c", "property": "Seebeck coefficient against doping and temperature", "of": {"carriers": "electrons"}, "method": {"name": "Boltzmann equation at a constant relaxation time, on r²SCAN's bands with spin–orbit coupling", "program": "The DFT code and BoltzTraP2 26.3.1", "known_error": "In our only tests with gaps over 1 eV in r²SCAN, on three oxides and TiCoSb, whose gaps reach 2.2 eV, it fell short of all 14 measured coefficients, typically by a third. Our checks add no k-points between the lines that a note describes, so a value can occasionally be off by several times what they show, above all where many bands cross near an edge, as in a supercell."}, "notes": ["Each mass is that of one parabolic band with as many electrons and the same conductivity or Seebeck coefficient.", "The values without an axis are for grains of all orientations side by side.", "While one sign of carrier conducts, the coefficient depends on how the relaxation time changes with energy, and not on its length. The second set of values has scattering in proportion to the density of states, which in doped crystals missed measurements by more, nearly always falling short, and sometimes had the wrong sign.", "The highest power factor is sought among the dopings of 10¹⁷ to 10²¹ per cm³ that give the coefficient the carriers' own sign, and leave the Fermi level within 0.5 eV of the gap.", "Doping only moves the Fermi level in the static crystal's bands, which is crude at 10²¹ per cm³. Phonon drag and polarons are left out, and whether the crystal can be so doped or so heated isn't calculated.", "The remaining notes are on the crystal's structure and ground state.", "The gap of a halide in r²SCAN is typically 25 to 35% too narrow, by our tests."], "values": {"net_doping_per_cm3": [1e+18, 1e+19, 1e+20, 1e+21], "seebeck_coefficient_microvolt_per_K": {"300 K": [-420, -228, -77, null], "600 K": [-510, -314, -136, null], "900 K": [-564, -366, -180, null]}, "seebeck_coefficient_with_scattering_by_density_of_states_microvolt_per_K": {"300 K": [-376, -188, null, null], "600 K": [-464, -270, -100, null], "900 K": [-516, -320, -138, null]}, "seebeck_coefficient_by_axis_microvolt_per_K": {"a": {"300 K": [-420, -228, -77, null], "600 K": [-510, -314, -136, null], "900 K": [-564, -366, -180, null]}, "c": {"300 K": [null, null, null, null], "600 K": [-510, -314, -136, null], "900 K": [-564, -366, -180, null]}}, "conductivity_over_relaxation_time_1e18_per_ohm_m_s": {"300 K": [0.049, 0.49, 4.8, null], "600 K": [0.048, 0.48, 4.7, null], "900 K": [0.047, 0.47, 4.6, null]}, "conductivity_over_relaxation_time_by_axis_1e18_per_ohm_m_s": {"a": {"300 K": [0.05, 0.5, 4.9, null], "600 K": [0.049, 0.49, 4.8, null], "900 K": [0.048, 0.48, 4.8, null]}, "c": {"300 K": [null, null, 4.5, null], "600 K": [0.046, 0.46, 4.5, null], "900 K": [0.045, 0.45, 4.4, null]}}, "fermi_level_above_the_conduction_band_bottom_eV": {"300 K": [-0.06, 0.01, 0.13, null], "600 K": [-0.18, -0.05, 0.12, null], "900 K": [-0.31, -0.13, 0.09, null]}, "conductivity_mass_in_electron_masses": {"300 K": [0.57, 0.58, 0.59, null], "600 K": [0.58, 0.59, 0.6, null], "900 K": [0.6, 0.6, 0.61, null]}, "seebeck_mass_in_electron_masses": {"300 K": [0.57, 0.57, 0.57, null], "600 K": [0.57, 0.57, 0.57, null], "900 K": [0.57, 0.57, 0.58, null]}, "highest_power_factor_over_relaxation_time_1e10_W_per_m_K2_s": {"300 K": 3.1, "600 K": null, "900 K": 16}, "doping_at_that_power_factor_per_cm3": {"300 K": 4e+19, "600 K": null, "900 K": 2e+20}, "seebeck_coefficient_at_that_power_factor_microvolt_per_K": {"300 K": -130, "600 K": null, "900 K": -132}, "gap_of_these_bands_eV": 6.34}, "structure": {"cell": {"a": 5.21, "c": 9.728}, "sites": [["Ca", "2b", 0, 0, 0], ["Mg", "2c", "1/3", "2/3", 0.25], ["Zn", "2d", "2/3", "1/3", 0.25], ["F", "12i", 0.0066, 0.3568, 0.1385]], "relaxed_in": "r²SCAN", "starting_structure": "a calculated one from the Alexandria database"}, "ground_state": {"method": "r²SCAN", "program": "dft", "energy_above_hull_meV_per_atom": 21, "magnetic_order": "none"}, "notes_on_the_results": {"notes": ["The bands have a gap of 6.34 eV, against a gap of 6.35 eV without spin–orbit coupling.", "Within 0.3 eV of their bottom, the conduction bands have minima at Γ (one valley).", "The sums count the calculated bands' states within 1.2 eV of the band edges, with BoltzTraP2's limit on the Fermi function's argument (fd._FD_XMAX) set to 60. For the second set, our script finds the mean squared velocity at each energy in bins of 0.005 meV, on up to eight randomly shifted k-meshes.", "BoltzTraP2 interpolated the bands from 150 k-points that symmetry leaves distinct, and misses further points near the edges by about 1 meV. The crystal's lattice planes lie up to 9.7 Å apart, so each k-point near a band edge was put on a line of 16 across the zone, at right angles to those planes. As a check, the sums were repeated with lines of half as many, and with a Fourier series that is smoother from one line to the next, each time with other random shifts. That changes the given tables of Seebeck coefficients and conductivities by 5% or less, with a coefficient's size taken as at least 86 μV/K and at most 500. Any that it changes by over 5%, or doesn't give, is null, as is an axis's coefficient wherever its conductivity is. So is any mass or power factor that rests on one, or itself changes by over 10%, or whose best doping isn't settled.", "A Seebeck coefficient is also null where the Fermi level would lie over 0.5 eV beyond the gap, which wasn't calculated."]}, "run_times": {"this_property": ["r²SCAN+SOC single point with band energies, 2 runs (18 atoms, 48 k-points): 13 s (bands at 28 k-points) and 21 s (bands at 48 k-points) on 16 vCPUs (AMD EPYC).", "r²SCAN+SOC single point with band energies (18 atoms, 48 k-points, bands at 112 k-points): 69 s on 16 vCPUs (Intel Xeon).", "BoltzTraP2, band interpolation and Boltzmann transport, 3 runs (18 atoms, 12 bands): from 24 s to 29 s (both of those: 150 irreducible k-points) on 4 vCPUs (AMD EPYC), summing to 78 s.", "BoltzTraP2, band interpolation and search for valleys (18 atoms, 12 bands, 44 irreducible k-points): 3 s on 4 vCPUs (AMD EPYC).", "Together these used 33 vCPU-minutes."]}}